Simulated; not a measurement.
{"title": "Diffusion of Si through Nb₄N₃, by Nb vacancies", "series": ["Guests in Nb₄N₃, on the Nb site", "Si in conducting nitrides, on a metal's site"], "method": "Plane-wave PAW DFT in our DFT code, in a neutral periodic cell of the ideal crystal, of fixed size, at 0 K, with no zero-point energy or spin–orbit coupling. The learned potentials PET-MAD-S 1.6 and PET-OMat-S 1.0 proposed starting structures, and give none of the values. r²SCAN relaxed them with quicker settings: a 2×2×2 k-mesh, a smearing of 0.2 eV, coarser grids, larger cores for a host's late metals, and plane waves that fade out around 390 eV. r²SCAN's energies are single points at those structures, on a 6×6×6 mesh (interpolated from a coarser one) with that cutoff at 510 eV and a search for lower electronic and magnetic states, and are extrapolated from a smearing of 0.1 eV to none. PBEsol, RPBE and optB86b-vdW gave single points on the coarse mesh, with spin only where r²SCAN has moments and with those structures stretched to each one's own lattice, and take r²SCAN's correction for the mesh. HSE06 did likewise at r²SCAN's lattice, for r²SCAN's lowest form and highest saddle alone, though a hybrid on so coarse a mesh is unreliable in a conductor.", "search": "As the barrier was high, each potential led a search of its own. In the one that is kept, the potential found 46 forms and tried 218 paths between them. Over both, r²SCAN made 53 relaxations, screened the saddles that could matter by single points, and made 52 climbing-image elastic bands, from bent starts. No saddle's vibrations were calculated. The search allows one vacancy, within 5.5 Å of the guest, and at most one host atom on a wrong site, so it leaves out clusters of vacancies. This is diffusion through the perfect lattice, while in a real film grain boundaries are often much faster.", "definitions": "The migration barrier is the highest saddle of the lowest path found on which the guest can travel without end, over the defect's lowest form. The pair has to travel as a whole, so the vacancy must also get round the guest, or leave it and come back. A binding energy is positive where the two attract. The activation energies are the highest saddle over the lone guest on its site, with and without the cost of making the vacancy, and hold at low temperature while few guests are paired. But where a vacancy costs less than the binding energy, most guests on these sites are paired in equilibrium, so the one with equilibrium vacancies counts from the pair, and equals the migration barrier. Clusters aren't allowed for. A guest that prefers another sort of site has to pay that difference too. A removed host atom goes to a reservoir at either of two limits. Each is where the host meets that pure element (body-centred cubic Nb; N₂ gas) or, if that comes first, where the other element's vacancies cost nothing. Each method has its own limits, which are named as in r²SCAN. These are outer bounds, which ignore antisites, the host's other compounds and any that the guest would form. A relaxation volume is by how much the defect would swell the crystal at a fixed shape (which the bulk modulus also assumes), and directions are on the conventional cell's three axes.", "known_errors": "Against measurements, the main method's activation energies with equilibrium vacancies, taken at a pure element's chemical potential or midway between the two and not at these records' narrower limits, were 51% off on average (2.25 eV, and at worst 101% too high, for Mo in MoSi₂) for 10 cases in TiC, ZrC, NbC, NiAl, MoSi₂, TiSi₂, CoSi₂ and TiN, and 9 were too high. That misses our mark for the values. The other functionals erred alike. The cell's size and the search's limits explain a part. The rest, which wasn't tested, is probably that real samples are off stoichiometry, and diffuse by clusters of defects or along boundaries. So diffusion in a real film may be many decades faster. The barrier wasn't checked apart from the other terms. In tests, a final mesh 1.6 times as dense moved 9 barriers by 0.01 eV on average (0.4% of their size, and 0.03 eV at most), and 21 vacancies' formation energies by 0.03 eV on average (1.4% of their size, and 0.13 eV at most). Cells of twice the size moved 14 barriers by 0.09 eV on average (3.0% of their size, and 0.39 eV at most), and 12 vacancies' formation energies by 0.07 eV on average (2.3% of their size, and 0.29 eV at most). VASP in our DFT code's place moved 7 barriers by 0.01 eV on average (0.3% of their size, and 0.02 eV at most), and 4 vacancies' formation energies by 0.01 eV on average (0.3% of their size, and 0.02 eV at most). The search can miss a lower path or form. Of 53 routes that a test searched again, twice as hard and with other potentials, 4 ended with a saddle or a resting form over 0.1 eV lower, and 2 with one that much higher, by up to 23% of the barrier. Binding energies are less sure in proportion. The denser mesh moved 7 of them by 0.03 eV on average (9% of their size, and 0.06 eV at most), and the larger cells moved 10 by 0.04 eV (10%, and 0.14 eV at most).", "host": {"name": "Nb₄N₃", "structure": "Nb₄N₃ type, which is rock salt with ordered vacancies on a quarter of the nitrogen sites", "space_group": "I4/mmm (139)", "r²SCAN lattice constants, Å": [4.396, 4.396, 8.615], "r²SCAN bulk modulus, GPa": 299, "supercell": "112 sites, at least 12.31 Å from their images", "formation energy, eV per atom": {"r²SCAN": -1.13, "PBEsol": -1.17, "RPBE": -0.84, "optB86b-vdW": -1.16}, "r²SCAN mean Bader charges, e": {"Nb": 1.36, "N": -1.82}, "r²SCAN chemical potentials, in eV from the pure elements'": {"Nb-rich (where N vacancies cost nothing)": {"Nb": -0.1, "N": -2.51}, "N-rich (where Nb vacancies cost nothing)": {"Nb": -1.73, "N": -0.34}}}, "values": {"migration barrier, eV": {"r²SCAN": 3.18, "PBEsol": 3.38, "RPBE": 3.1, "optB86b-vdW": 3.36, "HSE06": 3.15}, "vacancy's formation energy, eV": {"against pure Nb": {"r²SCAN": 1.73, "PBEsol": 2.21, "RPBE": 1.45, "optB86b-vdW": 2.07}, "Nb-rich (where N vacancies cost nothing)": {"r²SCAN": 1.63, "PBEsol": 2.2, "RPBE": 1.37, "optB86b-vdW": 2.05}, "N-rich (where Nb vacancies cost nothing)": {"r²SCAN": 0.0, "PBEsol": 0.16, "RPBE": 0.0, "optB86b-vdW": 0.04}}, "activation energy with equilibrium vacancies, eV": {"Nb-rich (where N vacancies cost nothing)": {"r²SCAN": 4.21, "PBEsol": 5.0, "RPBE": 3.78, "optB86b-vdW": 4.76}, "N-rich (where Nb vacancies cost nothing)": {"r²SCAN": 3.18, "PBEsol": 3.38, "RPBE": 3.1, "optB86b-vdW": 3.36}}, "binding energy of the lowest pair, eV": {"r²SCAN": 0.6, "PBEsol": 0.58, "RPBE": 0.69, "optB86b-vdW": 0.64}, "activation energy at a fixed concentration of vacancies, eV": {"r²SCAN": 2.58, "PBEsol": 2.8, "RPBE": 2.41, "optB86b-vdW": 2.72}, "the path's highest hop that moves the guest": {"in which": "the guest moves 1.87 Å", "its top over the lowest pair, eV": {"r²SCAN": 1.83, "PBEsol": 1.49, "RPBE": 1.67, "optB86b-vdW": 1.61}}, "directions": "That barrier is for travel within the (0 0 1) plane or any equivalent. A vacancy that goes further than 5.5 Å from the guest wasn't tried, and might open more directions at that barrier.", "migration barrier in all three dimensions (an upper bound), eV": {"r²SCAN": 3.32, "PBEsol": 3.38, "RPBE": 3.26, "optB86b-vdW": 3.36}, "agreement": "r²SCAN, PBEsol, RPBE and optB86b-vdW put the migration barrier from 3.10 to 3.38 eV, a spread of 9% of r²SCAN's value."}, "rates": {"about": "Each is log₁₀ of a rate in s⁻¹, as ν exp(−E/kT) with that functional's energy. ν is 3.9 THz, the frequency in a sine-shaped well of the limiting hop's r²SCAN height, length and mass. That leaves out the entropy and the number of equivalent hops, which can add two or more decades, and an error of 0.1 eV is 0.75 decades at 400 °C.", "one pair's passages over the highest saddle": {"100 °C": {"r²SCAN": -30.3, "PBEsol": -33.1, "RPBE": -29.3, "optB86b-vdW": -32.7}, "400 °C": {"r²SCAN": -11.2, "PBEsol": -12.7, "RPBE": -10.6, "optB86b-vdW": -12.5}, "800 °C": {"r²SCAN": -2.3, "PBEsol": -3.3, "RPBE": -2.0, "optB86b-vdW": -3.2}}}, "the lowest form, in r²SCAN": {"form": "The guest lies off the sites, 1.55 Å from the nearest. Empty sites: Nb (1.5 Å from the guest), Nb (1.7 Å from the guest).", "guest's nearest atoms' distances, Å": {"N": [1.82]}, "guest's Bader charge, e": 0.48, "guest's Bader volume, Å³": 14.1, "guest's moment, μB": 0.0, "relaxation volume, Å³": -3.6, "atoms around the guest (x y z from it, Å)": "N 0.00 1.33 -1.25; Nb 2.30 -0.64 0.67; Nb -2.30 -0.64 0.67; Nb 0.00 -0.54 2.73; Nb 0.00 -2.75 0.61; N 2.32 -0.69 -1.51; N -2.32 -0.69 -1.51; N 2.32 1.57 0.70; N -2.32 1.57 0.70; Nb -2.14 1.49 -1.48; Nb 2.14 1.49 -1.48; N 0.00 1.56 2.76; N 0.00 -2.88 -1.51"}, "the highest saddle, in r²SCAN": {"on a hop in which": "an atom of Nb moves 3.04 Å", "that atom's nearest atoms' distances, Å": {"N": [1.93, 2.09, 2.28], "Si": [2.48]}, "guest's nearest atoms' distances, Å": {"N": [1.8, 1.87]}, "guest's Bader charge, e": 0.95, "guest's Bader volume, Å³": 11.1, "guest's moment, μB": 0.0, "relaxation volume, Å³": 1.7, "atoms around the guest (x y z from it, Å)": "N -0.34 -0.31 1.74; N 1.83 -0.28 -0.23; Nb -1.09 -1.44 -1.70; Nb -0.39 1.95 1.76; Nb 1.83 1.91 -0.35; N -2.64 -0.46 -0.36; N -0.14 -0.16 -2.79; Nb 1.90 -0.33 2.05; Nb -0.41 1.86 -2.38; Nb -0.39 -2.55 1.64; Nb 1.75 -2.48 -0.43; Nb -2.56 1.71 -0.39; Nb 1.89 -0.37 -2.52; N 1.83 1.88 1.82; Nb -2.60 -0.34 1.87"}, "path": {"about": "Energies here are r²SCAN's with the quicker settings, over form A, which is the lowest with the final ones. These hops can be repeated without end, and each round advances the guest by 3.11 Å along [1 -1 0] on average.", "forms": {"A": {"energy, eV": 0.0, "form": "The guest lies off the sites, 1.55 Å from the nearest. Empty sites: Nb (1.5 Å from the guest), Nb (1.7 Å from the guest)."}, "B": {"energy, eV": 0.43, "form": "The guest is on a site of Nb, 0.34 Å from its centre. Empty site: Nb (2.9 Å from the guest)."}, "C": {"energy, eV": 0.43, "form": "The guest is on a site of Nb, 0.65 Å from its centre. Empty site: Nb (2.5 Å from the guest)."}, "D": {"energy, eV": 1.12, "form": "The guest is on a site of Nb, 0.57 Å from its centre. Empty site: Nb (3.2 Å from the guest)."}, "E": {"energy, eV": 1.49, "form": "The guest lies off the sites, 1.61 Å from the nearest. Empty sites: Nb (1.6 Å from the guest), Nb (1.6 Å from the guest)."}}, "hops": [{"from": "A", "to": "B", "in which": "the guest moves 1.57 Å", "top, eV": 0.72}, {"from": "B", "to": "C", "in which": "an atom of Nb moves 3.04 Å", "top, eV": 3.17}, {"from": "C", "to": "B", "in which": "an atom of Nb moves 3.04 Å", "top, eV": 3.17}, {"from": "B", "to": "D", "in which": "an atom of Nb moves 3.03 Å", "top, eV": 2.92}, {"from": "D", "to": "E", "in which": "the guest moves 1.87 Å", "top, eV": 1.74}, {"from": "E", "to": "D", "in which": "the guest moves 1.87 Å", "top, eV": 1.74}, {"from": "D", "to": "B", "in which": "an atom of Nb moves 3.03 Å", "top, eV": 2.92}, {"from": "B", "to": "A", "in which": "the guest moves 1.57 Å", "top, eV": 0.72}]}, "run_times": ["r²SCAN relaxation of the perfect supercell, in our DFT code (112 atoms): 61 s on 16 vCPUs (AMD EPYC).", "r²SCAN single points at the full cutoff, on the fine mesh with a search for lower electronic states, and on the coarse mesh, in our DFT code, 3 runs (111 to 112 atoms): 877 to 1,431 s each on 16 vCPUs (AMD EPYC).", "single points in PBEsol, RPBE, optB86b-vdW, in our DFT code, 3 runs (111 to 112 atoms): 123 to 214 s each on 8 vCPUs (AMD EPYC).", "relaxations of a reference crystal or molecule in each functional, in our DFT code, 8 runs (1 to 8 atoms): 6 to 106 s each on 8 vCPUs (AMD EPYC).", "a search for forms and paths with the learned potential PET-OMat-S 1.0, which only proposes structures (111 atoms): 722 s on 8 vCPUs (Intel Xeon).", "a stretch of the search for the lowest path, which is many r²SCAN relaxations and elastic bands, in our DFT code, 3 runs (111 atoms): 2,562 to 3,000 s each on 16 vCPUs (AMD EPYC).", "a search for forms and paths with the learned potential PET-MAD-S 1.6, which only proposes structures (111 atoms): 2,757 s on 8 vCPUs (Intel Xeon).", "a stretch of the search for the lowest path, which is many r²SCAN relaxations and elastic bands, in our DFT code (111 atoms): 873 s on one H100.", "r²SCAN single points at the full cutoff, on the fine mesh with a search for lower electronic states, and on the coarse mesh, in our DFT code, 5 runs (111 atoms): 43 to 63 s each on one H100.", "single points in PBEsol, RPBE, optB86b-vdW, in our DFT code (111 atoms): 47 s on one H100.", "single points in HSE06, in our DFT code (111 atoms): 48 s on one H100.", "a search for single sites' forms with the learned potential PET-OMat-S 1.0, which only proposes structures, 2 runs (111 to 112 atoms): 201 to 933 s each on 4 vCPUs (AMD EPYC).", "r²SCAN relaxations of one site, in our DFT code, 2 runs (111 to 112 atoms): 590 to 619 s each on 8 vCPUs (AMD EPYC, Intel Xeon)."]}